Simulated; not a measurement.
{"material": "amorphous SiO₂/largely crystalline HfO₂ with an oxide layer of 50% Ge and 50% Zr", "family": "dipole layers between amorphous silica and largely crystalline hafnia", "design": {"dopant": "Ge", "codopant": "Zr", "share": 50}, "added_cations_1e14_per_cm2": {"Ge": 3.63, "Zr": 3.63}, "method": "Learned potentials made this structure. NEP89 quenched the two films, and PET-MAD relaxed them, and then, with every mass set to 25 u, melted the middle of the stack at 5000 K, held it at 3200 K for 4.5 ps, cooled it to 1400 K in 9 ps and then to 100 K, and relaxed it. r²SCAN at 500 eV (PAW, Γ point, dipole correction) then relaxed it for up to 12 steps, towards 0.12 eV/Å. Atoms tagged 0 stayed where the potentials put them, and those tagged 2 moved as one body. The undoped stacks' and crystalline oxides' values were calculated beforehand in the DFT code, with the same PAW files. A threshold shift is the vacuum step of a blank, which is the same stack with a layer of HfO₂, less this stack's.", "check_against_measurements": "This method missed its check: for six elements, differences between mean shifts were 0.32 V off, where 0.25 was allowed and predicting no change gives 0.44. That supports a large change's direction, and not its size. The other quantities are unchecked. No measured shift was compared for Ge. No measured shift was compared for Zr.", "limits": "There is no silicon channel, gate metal or fixed charge, and the layer was put at the interface by hand. The potentials have no explicit long-range electrostatics. PET-MAD's energies favour large dipoles more than r²SCAN's do, so it probably exaggerates differences between layers. The slab's free faces can set its gap. The melt's height is fixed by an assumed volume for each oxide, which the added thickness mostly repeats.", "note": "This is one small glass. Its step scatters from glass to glass by 0.6 to 1.2 V, depending on the layer, so only the mean of many is a prediction. A state's shares are as the DFT code divides it among the atoms, and another division would give other shares.", "zero_of_the_shifts": "The blank only adds HfO₂ to HfO₂, which should shift nothing, yet its vacuum step lies 0.26 ± 0.05 V from that of the stack with no layer, for an unknown cause. So the zero of these shifts is unsure by about that much, and those from the blank were mostly more negative than the measured ones. This layer's mean shift is negative from the blank and positive from the stack with no layer, so the calculation doesn't show which way it moves a threshold.", "threshold_shift_of_all_cells_V": {"mean": -0.046, "standard_error": 0.062, "cells": 127, "mean_from_the_stack_with_no_layer": 0.218}, "r2SCAN": {"vacuum_step_hafnia_less_silica_eV": -3.486, "slab_gap_eV": 2.202, "highest_filled_state_shares": {"Si": 0.04, "O": 0.96, "Hf": 0.0, "Zr": 0.0, "Ge": 0.0}, "lowest_empty_state_shares": {"Si": 0.0, "O": 0.4, "Hf": 0.58, "Zr": 0.02, "Ge": 0.0}, "threshold_shift_V": 1.86, "largest_force_left_eV_per_angstrom": 0.079, "dopants": {"Ge": {"effective_coordination_number": 4.2, "oxygen_bond_angstrom": 1.773, "share_of_its_oxygens_on_Si": 0.38, "share_of_its_oxygens_on_Hf": 0.5}, "Zr": {"effective_coordination_number": 4.86, "oxygen_bond_angstrom": 2.05, "share_of_its_oxygens_on_Si": 0.17, "share_of_its_oxygens_on_Hf": 0.67}}, "Si_O_Si_bridges": 43, "oxygens_on_one_Si": 11, "O_O_bonds": 0}, "structure_from_the_learned_potentials": {"cell_angstrom": [10.5, 10.5, 29.0], "elements": "Si Si O O Si O O Si O Si Si Si O O O O Si Si O O O O Si O O O O O Si O Si O O O O O Si O Si O Si O O O O O O O O O Si O Si Si Si Si O Si O O O O O Si Si O O O O O O Si O O O O O O Hf O O O O O Hf O O Hf O Hf O O Hf O O O Hf Hf O Hf Hf O O Hf O O O O Hf Hf O Hf Hf Hf O O O O Hf O O O O O O O Hf O Hf Hf O O Hf O O O O Hf Hf Hf O Hf O O Zr Ge O Ge O O O Ge O Zr O O O Ge O O O O Zr O Zr O O O", "tags": "100111101110010111010010101001011010100111000111111010001110000100111010112212212112222221111121121222211212222121211112221111112122212121211122111111111111111111111111", "positions_angstrom": [[8.548, 2.356, 14.356], [10.06, 7.42, 6.285], [2.42, 7.739, 7.424], [3.785, 8.062, 9.754], [1.828, 2.016, 13.305], [0.786, 3.448, 9.531], [6.695, 3.613, 10.463], [6.4, 3.985, 6.832], [8.392, 2.054, 9.035], [5.193, 3.345, 10.896], [7.809, 0.206, 12.352], [7.18, 6.887, 5.979], [9.618, 8.591, 7.337], [4.636, 1.85, 10.641], [2.889, 2.609, 8.348], [3.555, 7.7, 12.398], [0.17, 3.624, 11.028], [8.086, 3.668, 9.542], [6.654, 5.325, 5.889], [0.112, 5.21, 11.581], [2.307, 5.9, 5.628], [6.117, 7.909, 5.248], [6.791, 6.73, 12.615], [0.992, 3.598, 6.822], [4.216, 4.29, 9.987], [8.722, 7.001, 5.419], [9.671, 7.498, 10.549], [6.251, 1.048, 8.396], [8.091, 9.01, 7.702], [5.944, 5.709, 13.546], [3.432, 8.661, 8.274], [2.266, 0.714, 10.534], [0.802, 0.92, 13.875], [0.709, 1.144, 8.269], [7.114, 3.143, 14.618], [4.889, 4.062, 7.401], [9.293, 5.983, 10.919], [2.571, 5.163, 8.102], [4.986, 8.916, 5.873], [7.36, 7.739, 13.763], [1.525, 0.115, 9.225], [0.426, 9.615, 9.867], [0.806, 8.001, 5.381], [0.138, 6.085, 7.046], [6.625, 2.439, 6.25], [6.783, 10.243, 13.58], [7.05, 0.666, 11.001], [8.065, 6.011, 11.986], [9.142, 3.189, 10.963], [8.832, 5.19, 9.619], [4.461, 8.286, 11.221], [2.778, 10.134, 8.266], [10.187, 8.904, 11.134], [1.266, 2.675, 8.157], [3.678, 4.028, 8.468], [6.469, 0.862, 6.771], [5.918, 7.566, 11.499], [3.669, 0.794, 11.333], [9.018, 1.358, 15.59], [7.447, 4.266, 8.031], [7.717, 10.283, 6.715], [4.834, 8.659, 7.48], [3.55, 8.438, 5.187], [7.478, 0.778, 9.431], [1.484, 5.181, 6.876], [7.299, 7.582, 7.465], [3.178, 1.249, 12.833], [8.02, 9.737, 9.149], [4.761, 8.999, 15.092], [5.354, 0.035, 5.846], [4.99, 3.471, 12.52], [2.321, 7.546, 5.809], [2.066, 9.37, 15.178], [10.28, 6.849, 17.815], [3.595, 4.504, 23.762], [6.04, 7.998, 23.81], [10.265, 0.981, 20.01], [6.36, 6.246, 21.998], [7.477, 0.998, 22.278], [5.029, 8.061, 19.814], [3.639, 6.243, 21.802], [9.876, 8.878, 15.587], [5.258, 9.925, 17.925], [8.894, 9.746, 21.801], [7.477, 4.497, 22.284], [8.848, 7.999, 23.759], [3.594, 0.999, 23.753], [2.228, 7.995, 22.279], [6.035, 0.994, 23.803], [1.316, 4.535, 18.216], [4.17, 1.385, 15.904], [2.478, 1.012, 19.749], [9.148, 9.764, 19.742], [2.827, 9.24, 18.02], [8.841, 1.0, 23.754], [5.34, 6.217, 18.153], [1.255, 8.031, 18.606], [10.142, 6.246, 23.387], [10.294, 8.016, 20.057], [2.228, 4.498, 22.284], [4.893, 9.744, 23.381], [6.359, 2.748, 21.996], [1.114, 9.747, 22.0], [6.518, 4.517, 18.523], [0.202, 9.84, 18.261], [6.039, 4.493, 23.813], [0.419, 2.639, 18.431], [8.887, 2.752, 21.802], [4.89, 6.245, 23.389], [2.225, 0.998, 22.282], [3.638, 2.754, 21.803], [9.105, 6.362, 19.624], [7.48, 7.996, 22.283], [3.933, 2.823, 19.576], [1.109, 6.246, 21.992], [7.759, 1.032, 20.186], [0.824, 4.614, 16.385], [2.984, 3.346, 17.63], [9.262, 2.825, 19.705], [8.846, 4.504, 23.759], [3.641, 9.744, 21.797], [1.108, 2.747, 21.992], [9.383, 5.989, 14.891], [10.258, 4.695, 19.597], [2.55, 4.388, 20.058], [7.762, 4.605, 20.116], [3.945, 9.746, 19.663], [1.73, 6.338, 14.157], [10.14, 9.746, 23.389], [3.904, 6.246, 19.67], [0.79, 7.994, 23.809], [0.784, 0.998, 23.811], [4.89, 2.747, 23.388], [9.715, 3.404, 14.093], [0.788, 4.494, 23.81], [7.898, 2.777, 18.252], [3.597, 7.997, 23.752], [2.086, 8.098, 13.576], [10.139, 2.747, 23.386], [3.556, 10.069, 16.286], [2.21, 3.054, 14.59], [6.578, 1.068, 18.56], [6.364, 9.745, 21.99], [8.887, 6.248, 21.801], [0.473, 4.838, 14.492], [6.435, 8.908, 14.66], [8.47, 1.489, 13.015], [3.461, 2.961, 15.912], [5.03, 1.02, 19.926], [2.525, 8.036, 20.209], [4.67, 4.113, 15.384], [5.75, 4.041, 13.972], [2.411, 6.322, 18.288], [0.174, 0.187, 15.577], [1.667, 0.88, 16.906], [5.443, 2.782, 18.15], [0.759, 8.653, 12.316], [1.045, 0.972, 18.616], [7.793, 9.855, 18.269], [1.196, 2.972, 12.16], [8.961, 9.67, 11.882], [5.072, 4.494, 19.96], [8.97, 7.271, 16.183], [7.824, 6.266, 17.968], [6.468, 8.059, 18.304], [7.07, 8.283, 16.25], [4.482, 9.9, 11.427], [7.711, 7.968, 20.038]]}, "structure_after_r2SCAN": {"cell_angstrom": [10.5, 10.5, 29.0], "elements": "Si Si O O Si O O Si O Si Si Si O O O O Si Si O O O O Si O O O O O Si O Si O O O O O Si O Si O Si O O O O O O O O O Si O Si Si Si Si O Si O O O O O Si Si O O O O O O Si O O O O O O Hf O O O O O Hf O O Hf O Hf O O Hf O O O Hf Hf O Hf Hf O O Hf O O O O Hf Hf O Hf Hf Hf O O O O Hf O O O O O O O Hf O Hf Hf O O Hf O O O O Hf Hf Hf O Hf O O Zr Ge O Ge O O O Ge O Zr O O O Ge O O O O Zr O Zr O O O", "tags": "100111101110010111010010101001011010100111000111111010001110000100111010112212212112222221111121121222211212222121211112221111112122212121211122111111111111111111111111", "positions_angstrom": [[8.464, 2.622, 14.3], [10.06, 7.42, 6.285], [2.42, 7.739, 7.424], [3.759, 8.076, 9.745], [1.81, 2.236, 13.2], [0.755, 3.521, 9.467], [6.701, 3.654, 10.447], [6.4, 3.985, 6.832], [8.436, 2.101, 8.976], [5.199, 3.382, 10.863], [7.855, 0.384, 12.277], [7.18, 6.887, 5.979], [9.618, 8.591, 7.337], [4.672, 1.868, 10.659], [2.889, 2.609, 8.348], [3.606, 7.606, 12.343], [0.126, 3.722, 10.932], [8.086, 3.703, 9.509], [6.654, 5.325, 5.889], [0.061, 5.306, 11.57], [2.307, 5.9, 5.628], [6.117, 7.909, 5.248], [6.775, 6.886, 12.49], [0.992, 3.598, 6.822], [4.198, 4.31, 9.981], [8.722, 7.001, 5.419], [9.67, 7.611, 10.632], [6.251, 1.048, 8.396], [8.091, 9.01, 7.702], [5.927, 5.906, 13.443], [3.432, 8.661, 8.274], [2.252, 0.811, 10.514], [0.729, 1.217, 13.779], [0.709, 1.144, 8.269], [6.996, 3.339, 14.575], [4.889, 4.062, 7.401], [9.253, 6.091, 10.863], [2.571, 5.163, 8.102], [4.986, 8.916, 5.873], [7.27, 7.939, 13.661], [1.542, 0.138, 9.218], [0.471, 9.639, 9.888], [0.806, 8.001, 5.381], [0.138, 6.085, 7.046], [6.625, 2.439, 6.25], [6.68, 10.466, 13.376], [7.113, 0.787, 10.926], [8.003, 6.092, 11.891], [9.121, 3.252, 10.934], [8.865, 5.246, 9.581], [4.426, 8.324, 11.187], [2.778, 10.134, 8.266], [10.252, 9.003, 11.196], [1.266, 2.675, 8.157], [3.678, 4.028, 8.468], [6.469, 0.862, 6.771], [5.952, 7.747, 11.382], [3.638, 0.866, 11.329], [8.921, 1.682, 15.568], [7.447, 4.266, 8.031], [7.717, 10.283, 6.715], [4.834, 8.659, 7.48], [3.55, 8.438, 5.187], [7.534, 0.821, 9.359], [1.484, 5.181, 6.876], [7.299, 7.582, 7.465], [3.14, 1.384, 12.815], [8.048, 9.76, 9.144], [4.433, 9.268, 14.661], [5.354, 0.035, 5.846], [4.94, 3.589, 12.468], [2.321, 7.546, 5.809], [1.836, 9.606, 15.156], [10.144, 7.161, 17.4], [3.353, 5.091, 23.308], [5.798, 8.586, 23.356], [10.038, 1.524, 19.577], [6.118, 6.834, 21.544], [7.235, 1.586, 21.824], [4.796, 8.622, 19.44], [3.397, 6.831, 21.348], [9.606, 9.203, 15.415], [5.042, 10.411, 17.485], [8.652, 10.333, 21.347], [7.236, 5.085, 21.83], [8.606, 8.586, 23.305], [3.352, 1.587, 23.299], [1.987, 8.583, 21.826], [5.793, 1.581, 23.349], [1.02, 5.16, 17.736], [4.112, 1.836, 15.673], [2.246, 1.58, 19.418], [8.926, 10.329, 19.273], [2.627, 9.803, 17.678], [8.6, 1.588, 23.3], [5.119, 6.8, 17.745], [1.033, 8.552, 18.082], [9.9, 6.834, 22.933], [10.057, 8.585, 19.508], [1.987, 5.085, 21.83], [4.652, 10.332, 22.927], [6.117, 3.336, 21.542], [0.872, 10.334, 21.546], [6.277, 5.078, 18.086], [0.003, 10.438, 17.77], [5.797, 5.081, 23.359], [0.22, 3.209, 18.049], [8.646, 3.339, 21.348], [4.649, 6.832, 22.935], [1.983, 1.586, 21.828], [3.396, 3.342, 21.349], [8.896, 6.883, 19.167], [7.238, 8.583, 21.829], [3.7, 3.42, 19.172], [0.868, 6.833, 21.538], [7.522, 1.627, 19.725], [0.556, 4.944, 15.946], [2.754, 3.904, 17.309], [9.032, 3.371, 19.256], [8.604, 5.091, 23.305], [3.4, 10.331, 21.343], [0.866, 3.334, 21.538], [9.423, 6.462, 14.314], [10.017, 5.218, 19.224], [2.316, 5.01, 19.644], [7.514, 5.175, 19.684], [3.737, 10.307, 19.266], [1.814, 6.592, 14.219], [9.899, 10.333, 22.935], [3.658, 6.811, 19.225], [0.548, 8.582, 23.355], [0.543, 1.586, 23.357], [4.649, 3.334, 22.934], [9.561, 3.725, 13.999], [0.547, 5.082, 23.356], [7.672, 3.36, 17.801], [3.356, 8.585, 23.298], [2.269, 8.289, 13.589], [9.898, 3.334, 22.932], [3.412, 10.527, 15.961], [2.171, 3.406, 14.34], [6.355, 1.645, 18.079], [6.123, 10.332, 21.536], [8.646, 6.836, 21.347], [0.392, 5.168, 13.981], [6.161, 9.152, 14.346], [8.45, 1.655, 13.022], [3.335, 3.39, 15.692], [4.813, 1.571, 19.449], [2.24, 8.57, 19.754], [4.594, 4.519, 15.234], [5.682, 4.253, 13.865], [2.233, 6.886, 17.793], [0.028, 0.465, 15.438], [1.608, 1.428, 16.564], [5.21, 3.361, 17.76], [0.861, 8.769, 12.352], [0.872, 1.567, 18.22], [7.557, 10.418, 17.846], [1.194, 3.156, 12.041], [9.048, 9.842, 11.924], [4.841, 5.08, 19.539], [8.701, 7.552, 15.662], [7.63, 6.748, 17.52], [6.242, 8.605, 17.93], [6.788, 8.706, 15.94], [4.351, 9.927, 11.49], [7.5, 8.517, 19.613]]}, "run_times": ["melt and quench of 2 cells with the learned potential PET-MAD, 64 runs (168 atoms): 2,109 to 6,136 s each on 4 vCPUs (AMD EPYC, Intel Xeon).", "r²SCAN relaxation, 128 runs (168 atoms): 109 to 1,569 s each on 16 vCPUs (AMD EPYC, Intel Xeon).", "HSE06 single point, 4 runs (168 atoms): 424 to 1,477 s each on 16 vCPUs (AMD EPYC, Intel Xeon)."]}